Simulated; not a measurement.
{"formula": "Y4N3", "space_group": "R-3m", "property": "surface energy and work function", "of": {"face": "(0 0 0 1)", "termination": "Y, with N at 1.21 Å beneath it as cut"}, "method": {"name": "r²SCAN+rVV10 on a slab", "program": "dft", "known_error": "In our r²SCAN tests, work functions were 0.2 eV too low on average and up to 0.7 (37 faces of 16 crystals), and five elements' mean surface energies within 21% of measurement; compounds' are untested."}, "notes": ["The surface stress is rough: in our test on one face of a metal, it went from 0.8 to 1.9 N/m with the mesh and the thickness.", "Layers, chains or molecules can stay where the learned potential left them, with forces under the limit, so the outer atoms' moves are unsure.", "The cut breaks no bond between nearest neighbours.", "The slab is bare and stoichiometric. A learned potential (PET-OMat) chose its cut and starting positions, from which r²SCAN+rVV10 relaxed it. A reconstruction may have been missed, and no other thickness was tried."], "structure": {"cell": {"a": 3.479, "c": 34.479}, "sites": [["Y", "6c", 0, 0, 0.1189], ["Y", "6c", 0, 0, 0.3727], ["N", "3a", 0, 0, 0], ["N", "6c", 0, 0, 0.2495]], "relaxed_in": "r²SCAN+rVV10", "starting_structure": "a calculated one, made by putting other elements into a structure from the Materials Project or the Crystallography Open Database and relaxing it with the learned potential PET-OMat", "slab": {"atoms": 7, "thickness_A": 11.5, "surface_cell": {"a": 3.48, "b": 3.48, "gamma": 120.0}}}, "values": {"surface_energy_J_per_m2": 1.42, "cleavage_energy_meV_per_A2": 177.5, "work_function_eV": 4.4, "tensile_surface_stress_averaged_over_directions_N_per_m": 0.9, "outer_atoms_move_out_from_slab_middle_A": {"Y": 0.01}}, "ground_state": {"method": "r²SCAN+rVV10", "program": "dft", "energy_above_hull_meV_per_atom": 20, "magnetic_order": "none"}, "run_times": {"this_property": ["The learned potential PET-OMat, first guess at the structure, which DFT may not use (7 atoms): 13 s on 4 vCPUs (Intel Xeon).", "The learned potential PET-OMat, screening and relaxations of candidate slabs, 2 runs (at most 112 atoms): 48 s (1 face) and 3.5 min (14 faces) on 16 vCPUs (AMD EPYC).", "r²SCAN+rVV10 relaxation in a fixed cell (7 atoms, 121 k-points, cell with vacuum, 5 steps): 8 s on 4 vCPUs (AMD EPYC 9R45).", "r²SCAN+rVV10 relaxation in a fixed cell (35 atoms, 33 k-points, cell with vacuum, 6 steps): 55 s on 16 vCPUs (AMD EPYC).", "r²SCAN+rVV10 single point, 2 runs (7 atoms): 6 s (256 k-points, cell with vacuum) and 49 s (1,536 k-points) on 4 vCPUs.", "r²SCAN+rVV10 single point (35 atoms, 64 k-points, cell with vacuum): 59 s on 16 vCPUs (AMD EPYC).", "r²SCAN+rVV10 single point (7 atoms, 1,920 k-points): 4 s on one H100 GPU.", "Together these used 1.7 vCPU-hours and 4 s of an H100.", "These runs were for 2 cuts of its faces together."]}}